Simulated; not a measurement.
{"formula": "Ag8SnSe6", "space_group": "Pmn2_1", "property": "a calculation that gave no result", "of": "the gap in a hybrid made for molecules, with unscreened exchange at long range", "method": {"name": "a long-range corrected hybrid, starting from the crystal as relaxed in r²SCAN", "program": "The DFT code and perhaps", "settings": {"hybrid": "CAM-B3LYP"}, "in_general": "CAM-B3LYP (Yanai et al., 2004) and LC-ωPBE (Vydrov and Scuseria, 2006) lack a crystal's screening. Spin–orbit coupling and zero-point motion are left out. Allowing for those, in our tests CAM-B3LYP's gaps were 1 to 3 eV too wide in semiconductors and main-group oxides, and LC-ωPBE's 4 to 5, reaching 5 and 7 with partly filled d shells. CAM-B3LYP was within about 1 eV in alkali halides and alkaline-earth fluorides. The DFT code gives the levels and the moments. Our own scripts find the band edges, taking levels between the k-mesh's points from a like hybrid of shorter range."}, "notes": ["Its times may leave out other runs that it had begun."], "structure": {"cell": {"a": 8.057, "b": 7.843, "c": 11.028}, "sites": [["Ag", "2a", 0, 0.1224, 0], ["Ag", "2a", 0, 0.2096, 0.4288], ["Ag", "4b", 0.2181, 0.6663, 0.0978], ["Ag", "4b", 0.212, 0.612, 0.8244], ["Ag", "4b", 0.1921, 0.0338, 0.2226], ["Sn", "2a", 0, 0.7486, 0.475], ["Se", "2a", 0, 0.3128, 0.2031], ["Se", "2a", 0, 0.5007, 0.6225], ["Se", "2a", 0, 0.7915, 0.9561], ["Se", "2a", 0, 1.0051, 0.613], ["Se", "4b", 0.2405, 0.2538, 0.8479]], "relaxed_in": "r²SCAN", "starting_structure": "a measured one from the Crystallography Open Database"}, "notes_on_the_results": {"notes": ["It was stopped before it finished."]}, "run_times": {"this_calculation": ["CAM-B3LYP single point, 2 runs (30 atoms, 24 k-points): 4.8 to 7.4 min each on 32 vCPUs (AMD EPYC).", "The DFT code, double-range-separated hybrid single point with band energies, unfinished, 2 runs (30 atoms, 24 k-points, bands at 5 k-points): 10 to 15 h each on 32 vCPUs (AMD EPYC).", "Together these used 807 vCPU-hours."]}}